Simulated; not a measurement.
{"formula": "Nb2MnRu3", "space_group": "P6_3/mmc", "property": "electric field gradients and quadrupole couplings", "method": {"name": "r²SCAN", "program": "dft", "known_error": "In our tests on 74 crystals, none a known magnet or with a U, 83 quadrupole couplings lay typically 10% from the measured ones, but small ones can be far off, and in four salts with nearly degenerate d orbitals Fe's Mössbauer splittings were mostly 1.6 to 3 times too large."}, "notes": ["The gradients are for atoms at rest. Vzz is the tensor's principal value of largest size. A coupling is the size of eQVzz/h, for the isotope's tabulated quadrupole moment Q (Stone, IAEA, INDC(NDS)-0833, 2021).", "The gradients are those of the magnetic state, whose order, uneven filling of the orbitals or slight distortion can give a site a gradient or an asymmetry that the structure's symmetry forbids. Where it makes a site's atoms differ, the largest is given. An NQR line leaves out the hyperfine field of that order, which would split it.", "The remaining notes are on the crystal's structure and ground state.", "r²SCAN can give a metal moments that are too large, or that the real one lacks, and can choose the wrong order."], "caution": "Some of these results are doubtful; see the notes after them.", "values": {"sites": {"Nb": {"Vzz_1e21_V_per_m2": -0.96, "asymmetry": 0.09, "Vzz_axis": "along c (towards a neighbouring Nb)", "isotope": "93Nb", "quadrupole_coupling_size_MHz": 7.45, "highest_NQR_line_MHz": 1.24}, "Mn": {"Vzz_1e21_V_per_m2": -3.19, "asymmetry": 0.05, "isotope": "55Mn", "quadrupole_coupling_size_MHz": 25.5, "highest_NQR_line_MHz": 7.63}, "Ru": {"Vzz_1e21_V_per_m2": -3.82, "asymmetry": 0.0, "isotope": "101Ru", "quadrupole_coupling_size_MHz": 42.5, "highest_NQR_line_MHz": 12.7}}}, "structure": {"cell": {"a": 5.152, "c": 7.885}, "sites": [["Nb", "4f", "1/3", "2/3", 0.0638], ["Mn", "2a", 0, 0, 0], ["Ru", "6h", 0.8287, 0.6574, 0.25]], "relaxed_in": "r²SCAN", "starting_structure": "a calculated one from the Open Quantum Materials Database"}, "ground_state": {"method": "r²SCAN", "program": "dft", "energy_above_hull_meV_per_atom": 181, "magnetic_order": "antiferromagnetic"}, "notes_on_the_results": {"notes": ["Among the atoms of Nb, Vzz lies along 2 different directions.", "By Löwdin's projections, Nb's d orbitals hold 4.22 electrons, and dxy + dx²−y² − (dxz + dyz)/2 − dz² is +0.02, with z along the axis of Vzz. These counts move charge from anions to cations, so they compare only between sites with like neighbours, and to about 0.03 electron. A positive imbalance makes Vzz more positive, but uneven p orbitals, which aren't counted, often outweigh it.", "At Mn and Ru, a coarser mesh of k-points may change the gradient by up to a quarter, or by 0.04 × 10²¹ V/m² where it is small.", "The remaining notes are on the crystal's structure and ground state.", "A non-collinear magnetic order, of which none was calculated, is likely to be lower."]}, "run_times": {"this_property": ["r²SCAN single point with electric field gradients, 2 runs (24 atoms, spin-polarised): 74 s (240 k-points) and 2.3 min (540 k-points) on 16 vCPUs (Intel Xeon).", "r²SCAN single point (24 atoms, 400 k-points, spin-polarised): 3.4 min on 16 vCPUs (Intel Xeon).", "Together these used 1.8 vCPU-hours."]}}